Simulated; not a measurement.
{"formula": "YVIr2Sb2", "space_group": "Pmn2_1", "property": "spin–orbit splittings at the band edges", "method": {"name": "r²SCAN with spin–orbit coupling", "program": "dft", "known_error": "In our tests on 11 semiconductors with no atom heavier than tellurium, r²SCAN's split-off energies were typically 5% under the measured ones (in Carrier and Wei, arXiv:cond-mat/0403409), while its gaps are usually too narrow, and its spin splittings have had only one test against measurement (Sakano et al., arXiv:1205.3005)."}, "notes": ["The bands, and so the gap, were made self-consistent with spin–orbit coupling, with no atom moved.", "Coordinates of k are in the reciprocal axes of the conventional cell."], "caution": "Some of these results are doubtful; see the notes after them.", "structure": {"cell": {"a": 4.457, "b": 8.904, "c": 6.285}, "sites": [["Y", "2a", 0, 0.1241, 0], ["V", "2a", 0, 0.6162, 0.0231], ["Ir", "2a", 0, 0.3937, 0.2794], ["Ir", "2a", 0, 0.8394, 0.2274], ["Sb", "2a", 0, 0.1326, 0.4945], ["Sb", "2a", 0, 0.6234, 0.534]], "relaxed_in": "r²SCAN", "starting_structure": "a calculated one from the Open Quantum Materials Database"}, "values": {"r²SCAN_gap_without_the_coupling_eV": 0.52, "r²SCAN_gap_with_the_coupling_eV": 0.45, "valence_top_at": "near k = (0, 0.04, 0)", "conduction_bottom_at": "near k = (0.44, 0, 0)", "valence_spin_splitting_meV": 5, "valence_spin_splitting_coefficient_α_eV_Å": 0.1, "conduction_spin_splitting_meV": 5}, "ground_state": {"method": "r²SCAN", "program": "dft", "energy_above_hull_meV_per_atom": 56, "magnetic_order": "none"}, "notes_on_the_results": {"notes": ["r²SCAN's gap with the coupling, 0.45 eV, is well under HSE06's with spin–orbit coupling, 1.01, which can make the spin splittings many times too large.", "Without the coupling, neither edge is a threefold level that lies clear of the other bands, so no split-off energy is given.", "Spins at the valence edge: the band's two branches lie 4.7 meV apart. The edge lies 0.029 Å⁻¹ from Γ, where time reversal makes them meet, and 1.2 meV higher than the band there. Near Γ they part by 2αk, with a linear coefficient α of 0.10 eV Å along [1 0 0], 0.08 along [0 1 0], and next to nothing at right angles to both. The spins turn the opposite way to k as k goes round the point, in Dresselhaus's pattern. Their component along any one axis makes up at most 70% of their squared length, with each direction of k weighted by its splitting squared. But the spin–orbit field that splits the branches keeps less to one axis than the spins do, since they follow it more fully along some axes than along others. The field's share, which is the largest α² over the sum of α² along α's three principal axes, is 60%, and counts as the overall share. Rashba's pattern makes up 4% of the spins' squared length, with the same weights.", "Spins at the conduction edge: the band's two branches lie 5.0 meV apart. The edge lies 0.088 Å⁻¹ from the zone-boundary point k = (0.5, 0, 0), where time reversal makes them meet, and 21 meV lower than the band there. That is more than the splitting, so the edge has been moved by something else, and no linear coefficient describes it. Close to that point the band's branches part by 2αk, with α of 0.60 eV Å along [1 0 0] and next to nothing across it, which doesn't count as the edge's.", "The remaining notes are on the crystal's structure and ground state.", "Without spin–orbit coupling, a narrow gap in r²SCAN of a compound of Sb, Te, Hg or Tl can be too wide as well as too narrow."]}, "run_times": {"this_property": ["r²SCAN+SOC single point with band energies (12 atoms, 72 k-points, with a search for the band edges over many further k-points): 92 s on 16 vCPUs (Intel Xeon)."]}}